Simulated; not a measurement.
{"material": "amorphous Si₀.₉Al₀.₁O₁.₉₅ on InAs", "family": "amorphous insulators on silicon, germanium and other cubic channels", "design": {"channel": "InAs", "host": "Si", "guest": "Al", "share": 0.1, "nitrogen": 0}, "what": "one periodic stack of amorphous Si₀.₉Al₀.₁O₁.₉₅ and InAs(001), with two interfaces", "formula": "Al6In48As40O127Si53", "method": "A stack is periodic, with two abrupt interfaces on InAs(001), and has no native oxide, interlayer, hydrogen or fixed charge. Both of the channel's faces end in In. The insulator has just enough extra anions to take the electrons of the faces' cut bonds. The insulator was melted and quenched between the faces by the learned potential PET-MAD, with every mass set to 25 u, under restraints that keep the channel whole, its back bonds free of anions, the anions apart and the film unpolarised. Then r²SCAN relaxed it for up to about eight steps at one k-point, with the channel's inner planes held, and lined up the two sides by the potentials at their atoms. The insulator's edges are medians over 6 cells of the glass alone, which PET-MAD quenched and r²SCAN relaxed. They are from PBE0 with 1/ε∞ of exact exchange, in one snapshot of PET-MAD's zero-point and 300 K vibrations. The channel's edges are HSE06's at r²SCAN's lattice, with the valence edge raised as spin–orbit coupling raises r²SCAN's. The code is our DFT code, but for the channel's lattice and spin–orbit shift and the glass's ε∞, which are VASP's.", "check_against_measurements": {"summary": "This method failed its check, against internal photoemission from one group on 12 channels and photoemission from seven groups on silicon. Between channels, a change in the insulator's conduction edge over the channel's valence edge was 0.68 eV off (root mean square), where 0.5 was allowed and predicting no change gives 0.70. A change of insulator was 0.69 eV off for electrons, against 0.64, and 0.87 for holes, against 0.92. Without silica, both were about twice as far off as predicting no change. Against internal photoemission, the conduction edges of insulators other than silica lay 0.5 eV too low on silicon, on average, and 0.5 eV too high on germanium. Barriers for holes were 0.7 eV too high on average, and Al₂O₃'s and HfO₂'s on silicon 0.9 to 2.3 eV too high. Nine of the alloy channels weren't compared, SiGe among them. The channel's gap, which the barrier for electrons subtracts, is unchecked, as are the density, the permittivity and the bonds.", "properties": {}}, "caveats": ["The potential feels no long-range field, and it sets where the ions near the interface end up, and so the interface's dipole. Melting eight pairs again in r²SCAN moved their mean barriers by up to 0.7 eV, and the standard errors leave that out.", "A stack has a gap if r²SCAN gives it over 0.3 eV at its one k-point. The others are averaged in, and the mean is unsound if they are the majority.", "By our own rule, a cell is partly crystallised if its cations' strongest Bragg peak is over half a perfect crystal's. Glassy ones have 0.15 to 0.4 of it, and some lie between.", "The hybrid's gaps of these glasses can miss those of real films by about 2 eV either way. Silica's is 9.9 eV against a measured 8.9 (Afanas'ev and Stesmans, 2000)."], "this_stack": {"electron_barrier_ev": 4.986, "hole_barrier_ev": 4.099, "r2scan_gap_at_one_k_point_ev": 1.218}, "mean_of_all_stacks": {"electron_barrier_ev": 5.261, "hole_barrier_ev": 3.821, "percent_with_a_gap": 100.0}, "partly_crystallised": false, "strongest_bragg_peak_of_the_cations": 0.155, "mean_atom_of_the_channel_faces": {"bonds_to_insulator_anions": 2.5, "bonds_to_insulator_cations": 0.188, "bonds_along_the_face": 0.0, "share_with_under_four_bonds": 0.0}, "largest_force_left_ev_angstrom": 0.043, "quench_ps": 13.8, "structure_from_learned_potential": {"lattice_angstrom": [[12.219, 0.0, 0.0], [0.0, 12.219, 0.0], [0.0, 0.0, 34.588]], "sites_fractional": [["In", 0.0246, 0.0118, 0.4439], ["In", 0.2826, 0.276, 0.4349], ["In", 0.046, 0.5089, 0.4432], ["In", 0.26, 0.7721, 0.4305], ["In", 0.4972, 0.9542, 0.4655], ["In", 0.8076, 0.289, 0.4351], ["In", 0.5428, 0.5328, 0.4183], ["In", 0.7883, 0.7549, 0.437], ["As", 0.1471, 0.3892, 0.3926], ["As", 0.3978, 0.1188, 0.403], ["As", 0.1312, 0.8958, 0.3919], ["As", 0.3855, 0.6442, 0.3904], ["As", 0.6481, 0.3694, 0.391], ["As", 0.8985, 0.1325, 0.3978], ["As", 0.6327, 0.8831, 0.4059], ["As", 0.9095, 0.6271, 0.3949], ["In", 0.0144, 0.2633, 0.3519], ["In", 0.2683, 0.0215, 0.3529], ["In", 0.009, 0.7607, 0.3506], ["In", 0.2614, 0.5127, 0.3492], ["In", 0.4999, 0.2458, 0.3538], ["In", 0.7524, 0.007, 0.3564], ["In", 0.5194, 0.7722, 0.3519], ["In", 0.7695, 0.5144, 0.352], ["As", 0.125, 0.125, 0.3091], ["As", 0.375, 0.375, 0.3091], ["As", 0.125, 0.625, 0.3091], ["As", 0.375, 0.875, 0.3091], ["As", 0.625, 0.125, 0.3091], ["As", 0.875, 0.375, 0.3091], ["As", 0.625, 0.625, 0.3091], ["As", 0.875, 0.875, 0.3091], ["In", 0.0, 0.0, 0.2649], ["In", 0.25, 0.25, 0.2649], ["In", 0.0, 0.5, 0.2649], ["In", 0.25, 0.75, 0.2649], ["In", 0.5, 0.0, 0.2649], ["In", 0.75, 0.25, 0.2649], ["In", 0.5, 0.5, 0.2649], ["In", 0.75, 0.75, 0.2649], ["As", 0.125, 0.375, 0.2208], ["As", 0.375, 0.125, 0.2208], ["As", 0.125, 0.875, 0.2208], ["As", 0.375, 0.625, 0.2208], ["As", 0.625, 0.375, 0.2208], ["As", 0.875, 0.125, 0.2208], ["As", 0.625, 0.875, 0.2208], ["As", 0.875, 0.625, 0.2208], ["In", 0.0, 0.25, 0.1766], ["In", 0.25, 0.0, 0.1766], ["In", 0.0, 0.75, 0.1766], ["In", 0.25, 0.5, 0.1766], ["In", 0.5, 0.25, 0.1766], ["In", 0.75, 0.0, 0.1766], ["In", 0.5, 0.75, 0.1766], ["In", 0.75, 0.5, 0.1766], ["As", 0.125, 0.125, 0.1325], ["As", 0.375, 0.375, 0.1325], ["As", 0.125, 0.625, 0.1325], ["As", 0.375, 0.875, 0.1325], ["As", 0.625, 0.125, 0.1325], ["As", 0.875, 0.375, 0.1325], ["As", 0.625, 0.625, 0.1325], ["As", 0.875, 0.875, 0.1325], ["In", 0.9921, 0.0097, 0.0898], ["In", 0.2619, 0.2394, 0.0875], ["In", 0.997, 0.502, 0.0891], ["In", 0.2327, 0.7666, 0.0904], ["In", 0.4934, 0.011, 0.0865], ["In", 0.7497, 0.2452, 0.0894], ["In", 0.5062, 0.495, 0.0914], ["In", 0.7507, 0.7463, 0.0884], ["As", 0.1311, 0.3725, 0.0487], ["As", 0.3823, 0.1329, 0.0346], ["As", 0.1042, 0.8822, 0.0452], ["As", 0.3684, 0.6257, 0.0606], ["As", 0.6166, 0.3634, 0.0466], ["As", 0.8639, 0.1194, 0.0419], ["As", 0.6349, 0.8852, 0.0451], ["As", 0.8609, 0.6082, 0.0437], ["In", 0.0034, 0.249, 0.0077], ["In", 0.2426, 0.9934, 0.0008], ["In", 0.0077, 0.7145, 0.003], ["In", 0.2443, 0.5177, 0.0113], ["In", 0.5072, 0.2912, 0.986], ["In", 0.7991, 0.9416, 0.9982], ["In", 0.4874, 0.7556, 0.0193], ["In", 0.7599, 0.4471, 0.9988], ["O", 0.4129, 0.3998, 0.7479], ["Si", 0.7497, 0.5102, 0.6596], ["O", 0.7236, 0.4193, 0.8922], ["O", 0.0254, 0.1194, 0.8988], ["O", 0.4759, 0.1908, 0.5556], ["O", 0.1059, 0.1555, 0.9738], ["O", 0.87, 0.9801, 0.6399], ["Al", 0.8916, 0.1303, 0.8799], ["O", 0.1097, 0.4988, 0.5784], ["O", 0.0549, 0.4909, 0.6577], ["Si", 0.814, 0.1698, 0.5316], ["O", 0.4744, 0.9485, 0.5948], ["Si", 0.7156, 0.9354, 0.8936], ["Si", 0.7547, 0.2796, 0.6583], ["O", 0.5029, 0.5704, 0.9195], ["Si", 0.3363, 0.0872, 0.6978], ["Si", 0.8449, 0.9265, 0.5032], ["O", 0.4364, 0.3444, 0.8852], ["Si", 0.9866, 0.5488, 0.6934], ["Si", 0.6489, 0.5793, 0.4915], ["O", 0.0515, 0.8531, 0.6396], ["O", 0.8195, 0.2708, 0.6987], ["Si", 0.7177, 0.3008, 0.9142], ["Si", 0.3356, 0.8294, 0.8603], ["O", 0.7003, 0.7248, 0.736], ["Si", 0.379, 0.7264, 0.7782], ["O", 0.5113, 0.4301, 0.6132], ["O", 0.726, 0.4845, 0.5066], ["O", 0.6972, 0.8262, 0.8675], ["O", 0.0129, 0.8536, 0.9031], ["O", 0.7318, 0.6036, 0.6271], ["Al", 0.8461, 0.4155, 0.5029], ["O", 0.5108, 0.875, 0.5226], ["O", 0.4588, 0.0565, 0.6827], ["O", 0.702, 0.1271, 0.7811], ["O", 0.0475, 0.5612, 0.9758], ["Si", 0.0292, 0.4316, 0.8705], ["O", 0.9341, 0.4564, 0.5385], ["O", 0.0838, 0.1336, 0.6099], ["O", 0.8664, 0.765, 0.6292], ["Si", 0.9976, 0.7862, 0.7256], ["O", 0.0853, 0.2277, 0.5419], ["O", 0.2243, 0.3752, 0.7099], ["O", 0.5758, 0.5512, 0.7629], ["Si", 0.4491, 0.6279, 0.8821], ["Si", 0.1577, 0.3821, 0.824], ["O", 0.4809, 0.4325, 0.8161], ["Si", 0.0526, 0.5086, 0.5362], ["O", 0.6904, 0.0581, 0.6804], ["O", 0.8602, 0.5342, 0.935], ["Si", 0.161, 0.1836, 0.5068], ["Si", 0.567, 0.1852, 0.5212], ["O", 0.1472, 0.8312, 0.5064], ["O", 0.5641, 0.3063, 0.5009], ["Si", 0.828, 0.1668, 0.7887], ["O", 0.4262, 0.3685, 0.6765], ["O", 0.6792, 0.3341, 0.959], ["Si", 0.474, 0.4034, 0.4973], ["Si", 0.2967, 0.6751, 0.5778], ["Si", 0.2387, 0.8641, 0.7187], ["O", 0.8525, 0.5412, 0.6885], ["Si", 0.6478, 0.0061, 0.7776], ["Al", 0.79, 0.7942, 0.7678], ["Si", 0.9735, 0.4771, 0.9525], ["O", 0.3355, 0.6232, 0.9627], ["Al", 0.2372, 0.9395, 0.5023], ["O", 0.9189, 0.3812, 0.9802], ["O", 0.9282, 0.5587, 0.608], ["O", 0.7238, 0.8777, 0.5072], ["Si", 0.2653, 0.7348, 0.9728], ["Si", 0.3486, 0.2183, 0.5632], ["O", 0.5092, 0.7529, 0.7744], ["O", 0.5509, 0.663, 0.8544], ["O", 0.9419, 0.0181, 0.9572], ["Si", 0.9249, 0.8646, 0.6513], ["O", 0.1159, 0.481, 0.4978], ["O", 0.3782, 0.3776, 0.4677], ["Si", 0.8106, 0.516, 0.8908], ["O", 0.6261, 0.4857, 0.6766], ["O", 0.6857, 0.1664, 0.5423], ["O", 0.9254, 0.8516, 0.5308], ["O", 0.1408, 0.2413, 0.4662], ["Si", 0.3913, 0.4156, 0.85], ["Si", 0.5758, 0.9953, 0.6909], ["O", 0.122, 0.499, 0.8453], ["O", 0.9011, 0.8176, 0.9737], ["O", 0.3798, 0.7378, 0.891], ["O", 0.0288, 0.2756, 0.7214], ["O", 0.7436, 0.9017, 0.9384], ["O", 0.4481, 0.4528, 0.5395], ["Si", 0.1095, 0.3748, 0.7339], ["O", 0.4191, 0.9293, 0.8622], ["O", 0.5461, 0.0974, 0.4881], ["O", 0.8623, 0.6826, 0.4853], ["O", 0.2122, 0.9524, 0.6116], ["O", 0.7953, 0.179, 0.6323], ["O", 0.2079, 0.7319, 0.6068], ["O", 0.7038, 0.6982, 0.8052], ["O", 0.2445, 0.1054, 0.6641], ["O", 0.2868, 0.203, 0.5214], ["Si", 0.5105, 0.0211, 0.8546], ["Si", 0.7603, 0.0542, 0.6401], ["O", 0.0072, 0.3352, 0.6068], ["Si", 0.1504, 0.7014, 0.5068], ["Si", 0.1804, 0.8394, 0.6328], ["O", 0.6203, 0.2822, 0.6598], ["O", 0.6362, 0.8106, 0.5872], ["Si", 0.4887, 0.2271, 0.897], ["O", 0.6681, 0.6268, 0.4473], ["Si", 0.1395, 0.8682, 0.9115], ["O", 0.0634, 0.3158, 0.8494], ["O", 0.8268, 0.2297, 0.9095], ["O", 0.1865, 0.6886, 0.0071], ["O", 0.3453, 0.8341, 0.9866], ["Si", 0.2051, 0.0824, 0.6201], ["Si", 0.6763, 0.7046, 0.852], ["O", 0.62, 0.6714, 0.5214], ["O", 0.4166, 0.4395, 0.978], ["O", 0.3303, 0.7759, 0.8179], ["Si", 0.4196, 0.8896, 0.5577], ["O", 0.2419, 0.6518, 0.5354], ["O", 0.3297, 0.9004, 0.4643], ["Si", 0.9064, 0.7203, 0.526], ["O", 0.533, 0.5127, 0.4788], ["O", 0.868, 0.1482, 0.8315], ["O", 0.3701, 0.593, 0.778], ["O", 0.5836, 0.978, 0.7372], ["O", 0.8362, 0.9903, 0.8863], ["O", 0.0436, 0.4244, 0.9172], ["O", 0.8957, 0.1889, 0.5676], ["O", 0.2953, 0.1359, 0.593], ["O", 0.3456, 0.5607, 0.5941], ["O", 0.2873, 0.9878, 0.7244], ["O", 0.678, 0.0102, 0.6073], ["O", 0.9103, 0.4832, 0.8626], ["O", 0.8248, 0.2692, 0.4997], ["Si", 0.5914, 0.9097, 0.613], ["Si", 0.4088, 0.4469, 0.5837], ["Si", 0.9042, 0.2434, 0.7332], ["O", 0.8282, 0.6818, 0.5607], ["O", 0.8557, 0.0563, 0.5117], ["O", 0.1422, 0.0501, 0.495], ["O", 0.3658, 0.5399, 0.864], ["Si", 0.5445, 0.3923, 0.6569], ["O", 0.2158, 0.8716, 0.8737], ["Al", 0.6332, 0.8029, 0.537], ["O", 0.6096, 0.0088, 0.8862], ["Si", 0.0177, 0.2213, 0.5826], ["O", 0.6199, 0.2364, 0.8934], ["O", 0.156, 0.6635, 0.4619], ["Si", 0.46, 0.494, 0.7753], ["O", 0.7883, 0.3959, 0.6391], ["O", 0.8892, 0.9109, 0.4589], ["O", 0.3487, 0.2036, 0.7205], ["O", 0.1131, 0.8491, 0.7331], ["O", 0.0353, 0.4841, 0.7303], ["O", 0.0326, 0.6559, 0.5299], ["O", 0.5536, 0.005, 0.8113], ["Si", 0.4575, 0.5587, 0.9632], ["O", 0.2833, 0.3561, 0.8337], ["O", 0.9275, 0.7681, 0.7643], ["O", 0.8987, 0.4213, 0.4555], ["O", 0.332, 0.3378, 0.5836], ["O", 0.5459, 0.6195, 0.9897], ["O", 0.5769, 0.8921, 0.66], ["O", 0.3211, 0.9597, 0.5409], ["Si", 0.6158, 0.6771, 0.7666], ["O", 0.8504, 0.2948, 0.7732], ["O", 0.9169, 0.858, 0.6978], ["O", 0.7416, 0.9165, 0.7845], ["O", 0.8995, 0.1182, 0.7509], ["Si", 0.8379, 0.655, 0.6062], ["Al", 0.9003, 0.901, 0.9292], ["Si", 0.0226, 0.4665, 0.6131], ["O", 0.7567, 0.6274, 0.8762], ["O", 0.3907, 0.7649, 0.5708], ["Si", 0.3513, 0.3352, 0.7135], ["O", 0.156, 0.9807, 0.9395], ["O", 0.3144, 0.7797, 0.7426], ["O", 0.1841, 0.7694, 0.9386], ["O", 0.0215, 0.6746, 0.7007], ["O", 0.1421, 0.3657, 0.7789], ["Si", 0.0537, 0.0768, 0.941], ["O", 0.2459, 0.8305, 0.6733], ["O", 0.4558, 0.1987, 0.9409], ["O", 0.453, 0.1369, 0.8648]]}, "structure_after_r2scan": {"lattice_angstrom": [[12.219, 0.0, 0.0], [0.0, 12.219, 0.0], [0.0, 0.0, 34.588]], "sites_fractional": [["In", 0.0094, 0.0004, 0.4451], ["In", 0.2681, 0.2643, 0.4359], ["In", 0.0325, 0.4988, 0.4442], ["In", 0.2454, 0.7635, 0.4315], ["In", 0.4819, 0.9442, 0.4665], ["In", 0.7944, 0.2792, 0.436], ["In", 0.5268, 0.5213, 0.4189], ["In", 0.7728, 0.7445, 0.4381], ["As", 0.1382, 0.383, 0.3934], ["As", 0.3904, 0.1117, 0.4043], ["As", 0.1201, 0.8902, 0.3924], ["As", 0.3755, 0.6399, 0.3912], ["As", 0.6388, 0.3633, 0.3913], ["As", 0.8911, 0.126, 0.3985], ["As", 0.6226, 0.8776, 0.4071], ["As", 0.899, 0.6208, 0.3961], ["In", 0.0082, 0.257, 0.3526], ["In", 0.2619, 0.0146, 0.3541], ["In", 0.0013, 0.7524, 0.3514], ["In", 0.2543, 0.5058, 0.35], ["In", 0.4921, 0.2389, 0.3543], ["In", 0.7466, 0.0013, 0.3573], ["In", 0.5131, 0.7662, 0.3529], ["In", 0.7621, 0.508, 0.3529], ["As", 0.125, 0.125, 0.3091], ["As", 0.375, 0.375, 0.3091], ["As", 0.125, 0.625, 0.3091], ["As", 0.375, 0.875, 0.3091], ["As", 0.625, 0.125, 0.3091], ["As", 0.875, 0.375, 0.3091], ["As", 0.625, 0.625, 0.3091], ["As", 0.875, 0.875, 0.3091], ["In", 0.0, 0.0, 0.2649], ["In", 0.25, 0.25, 0.2649], ["In", 0.0, 0.5, 0.2649], ["In", 0.25, 0.75, 0.2649], ["In", 0.5, 0.0, 0.2649], ["In", 0.75, 0.25, 0.2649], ["In", 0.5, 0.5, 0.2649], ["In", 0.75, 0.75, 0.2649], ["As", 0.125, 0.375, 0.2208], ["As", 0.375, 0.125, 0.2208], ["As", 0.125, 0.875, 0.2208], ["As", 0.375, 0.625, 0.2208], ["As", 0.625, 0.375, 0.2208], ["As", 0.875, 0.125, 0.2208], ["As", 0.625, 0.875, 0.2208], ["As", 0.875, 0.625, 0.2208], ["In", 0.0, 0.25, 0.1766], ["In", 0.25, 0.0, 0.1766], ["In", 0.0, 0.75, 0.1766], ["In", 0.25, 0.5, 0.1766], ["In", 0.5, 0.25, 0.1766], ["In", 0.75, 0.0, 0.1766], ["In", 0.5, 0.75, 0.1766], ["In", 0.75, 0.5, 0.1766], ["As", 0.125, 0.125, 0.1325], ["As", 0.375, 0.375, 0.1325], ["As", 0.125, 0.625, 0.1325], ["As", 0.375, 0.875, 0.1325], ["As", 0.625, 0.125, 0.1325], ["As", 0.875, 0.375, 0.1325], ["As", 0.625, 0.625, 0.1325], ["As", 0.875, 0.875, 0.1325], ["In", 0.9958, 0.0059, 0.0885], ["In", 0.2606, 0.2376, 0.0872], ["In", 0.9968, 0.5007, 0.088], ["In", 0.2348, 0.7638, 0.0899], ["In", 0.4954, 0.0075, 0.0862], ["In", 0.7525, 0.2433, 0.0887], ["In", 0.5131, 0.4891, 0.0916], ["In", 0.7539, 0.7423, 0.0875], ["As", 0.1294, 0.3682, 0.0471], ["As", 0.3791, 0.1251, 0.0343], ["As", 0.1021, 0.8714, 0.0436], ["As", 0.3787, 0.6262, 0.0617], ["As", 0.6175, 0.3573, 0.0447], ["As", 0.864, 0.115, 0.0414], ["As", 0.6347, 0.8809, 0.0437], ["As", 0.8551, 0.598, 0.0423], ["In", 0.0008, 0.2442, 0.0056], ["In", 0.2435, 0.9778, 0.0001], ["In", 0.0041, 0.7008, 0.0013], ["In", 0.2648, 0.5035, 0.0155], ["In", 0.5029, 0.2759, 0.986], ["In", 0.7998, 0.9372, 0.9975], ["In", 0.493, 0.7473, 0.0155], ["In", 0.7523, 0.4368, 0.9929], ["O", 0.3796, 0.3841, 0.7473], ["Si", 0.7245, 0.4931, 0.6593], ["O", 0.7107, 0.387, 0.8868], ["O", 0.0115, 0.0936, 0.8946], ["O", 0.4549, 0.1826, 0.5581], ["O", 0.0894, 0.1509, 0.9682], ["O", 0.8451, 0.9653, 0.6436], ["Al", 0.8769, 0.1008, 0.8767], ["O", 0.0888, 0.4923, 0.5797], ["O", 0.031, 0.4757, 0.6587], ["Si", 0.793, 0.1615, 0.5325], ["O", 0.4538, 0.9363, 0.5954], ["Si", 0.7028, 0.9084, 0.8933], ["Si", 0.7283, 0.2641, 0.6578], ["O", 0.4887, 0.5439, 0.9168], ["Si", 0.3085, 0.0693, 0.6988], ["Si", 0.8252, 0.9173, 0.5042], ["O", 0.4165, 0.3164, 0.8833], ["Si", 0.961, 0.5297, 0.6945], ["Si", 0.6318, 0.5685, 0.4918], ["O", 0.0229, 0.8346, 0.6397], ["O", 0.7901, 0.2578, 0.6989], ["Si", 0.7034, 0.273, 0.9114], ["Si", 0.3209, 0.8055, 0.8611], ["O", 0.6778, 0.7017, 0.7344], ["Si", 0.3563, 0.7081, 0.7776], ["O", 0.4857, 0.4168, 0.6134], ["O", 0.708, 0.4726, 0.5062], ["O", 0.6755, 0.7993, 0.8678], ["O", 0.003, 0.8324, 0.904], ["O", 0.7071, 0.5857, 0.6264], ["Al", 0.8293, 0.4063, 0.5034], ["O", 0.4908, 0.8615, 0.5232], ["O", 0.4305, 0.0383, 0.6835], ["O", 0.6782, 0.1051, 0.7808], ["O", 0.0251, 0.5664, 0.9654], ["Si", 0.0109, 0.4158, 0.866], ["O", 0.9147, 0.4504, 0.5391], ["O", 0.0614, 0.1236, 0.6102], ["O", 0.8342, 0.751, 0.6321], ["Si", 0.973, 0.7652, 0.7277], ["O", 0.0646, 0.2177, 0.5418], ["O", 0.1963, 0.355, 0.7066], ["O", 0.5493, 0.5299, 0.7612], ["Si", 0.4271, 0.5994, 0.8804], ["Si", 0.1373, 0.3559, 0.8207], ["O", 0.458, 0.4088, 0.8145], ["Si", 0.0336, 0.5014, 0.5372], ["O", 0.6611, 0.0446, 0.6812], ["O", 0.835, 0.5088, 0.9314], ["Si", 0.1422, 0.1735, 0.5073], ["Si", 0.5454, 0.1769, 0.5235], ["O", 0.1288, 0.822, 0.5052], ["O", 0.5402, 0.2958, 0.5019], ["Si", 0.806, 0.1409, 0.7867], ["O", 0.4014, 0.3491, 0.6763], ["O", 0.6717, 0.3123, 0.9563], ["Si", 0.4532, 0.3953, 0.498], ["Si", 0.2744, 0.6645, 0.5785], ["Si", 0.2121, 0.8459, 0.7196], ["O", 0.8272, 0.5229, 0.6886], ["Si", 0.6228, 0.9846, 0.7777], ["Al", 0.7645, 0.7707, 0.7673], ["Si", 0.9588, 0.4692, 0.9476], ["O", 0.3353, 0.6132, 0.963], ["Al", 0.2196, 0.9302, 0.5027], ["O", 0.9152, 0.3758, 0.9786], ["O", 0.9065, 0.5491, 0.6094], ["O", 0.7049, 0.866, 0.5079], ["Si", 0.2587, 0.7188, 0.9743], ["Si", 0.3265, 0.2066, 0.5647], ["O", 0.486, 0.733, 0.7716], ["O", 0.5244, 0.6398, 0.8515], ["O", 0.9268, 0.0058, 0.9546], ["Si", 0.8983, 0.8482, 0.6536], ["O", 0.0988, 0.4726, 0.4994], ["O", 0.3585, 0.3727, 0.4676], ["Si", 0.7895, 0.4902, 0.8866], ["O", 0.6011, 0.4685, 0.6764], ["O", 0.6653, 0.1615, 0.5439], ["O", 0.9062, 0.8435, 0.5319], ["O", 0.1245, 0.2307, 0.4665], ["Si", 0.3695, 0.3873, 0.8484], ["Si", 0.5481, 0.979, 0.6916], ["O", 0.1038, 0.4771, 0.8391], ["O", 0.896, 0.8087, 0.9751], ["O", 0.3558, 0.7068, 0.8904], ["O", 0.0017, 0.2536, 0.7186], ["O", 0.7338, 0.8786, 0.9381], ["O", 0.4251, 0.4442, 0.54], ["Si", 0.0834, 0.3513, 0.7317], ["O", 0.4142, 0.8955, 0.8661], ["O", 0.5245, 0.0857, 0.4916], ["O", 0.8453, 0.6732, 0.4866], ["O", 0.1829, 0.9394, 0.6118], ["O", 0.7708, 0.1624, 0.6328], ["O", 0.1832, 0.7201, 0.6068], ["O", 0.6777, 0.6776, 0.8035], ["O", 0.2178, 0.0887, 0.665], ["O", 0.2677, 0.1903, 0.5223], ["Si", 0.4959, 0.9946, 0.8567], ["Si", 0.7353, 0.0386, 0.6419], ["O", 0.9863, 0.326, 0.6061], ["Si", 0.132, 0.6921, 0.5068], ["Si", 0.1524, 0.8259, 0.6331], ["O", 0.5942, 0.2658, 0.6586], ["O", 0.6134, 0.7953, 0.5879], ["Si", 0.47, 0.2025, 0.8977], ["O", 0.652, 0.6165, 0.4476], ["Si", 0.1284, 0.8524, 0.9128], ["O", 0.041, 0.296, 0.847], ["O", 0.8097, 0.1981, 0.9065], ["O", 0.1819, 0.6633, 0.0075], ["O", 0.3387, 0.8201, 0.9876], ["Si", 0.1807, 0.0694, 0.6207], ["Si", 0.6503, 0.6806, 0.8503], ["O", 0.6029, 0.6604, 0.5216], ["O", 0.4158, 0.4312, 0.9808], ["O", 0.3126, 0.761, 0.8175], ["Si", 0.3995, 0.8769, 0.5583], ["O", 0.2231, 0.6434, 0.5355], ["O", 0.3135, 0.8934, 0.4647], ["Si", 0.8879, 0.712, 0.5274], ["O", 0.5156, 0.5025, 0.4793], ["O", 0.852, 0.1158, 0.8282], ["O", 0.3461, 0.575, 0.7792], ["O", 0.5554, 0.96, 0.7377], ["O", 0.824, 0.9604, 0.8841], ["O", 0.0265, 0.4127, 0.9126], ["O", 0.875, 0.1787, 0.5684], ["O", 0.273, 0.1233, 0.5943], ["O", 0.3209, 0.5493, 0.5949], ["O", 0.2596, 0.9699, 0.7255], ["O", 0.657, 0.9931, 0.6082], ["O", 0.8924, 0.4693, 0.8585], ["O", 0.8079, 0.2597, 0.5004], ["Si", 0.5689, 0.8941, 0.6139], ["Si", 0.3838, 0.4358, 0.584], ["Si", 0.8776, 0.2228, 0.7314], ["O", 0.8098, 0.6735, 0.562], ["O", 0.8314, 0.0472, 0.5125], ["O", 0.1233, 0.0401, 0.4958], ["O", 0.343, 0.5101, 0.8638], ["Si", 0.5188, 0.376, 0.6566], ["O", 0.2049, 0.8548, 0.875], ["Al", 0.6138, 0.7912, 0.5377], ["O", 0.6001, 0.9868, 0.8863], ["Si", 0.9972, 0.2115, 0.5826], ["O", 0.6006, 0.211, 0.893], ["O", 0.1396, 0.6532, 0.4619], ["Si", 0.4336, 0.4744, 0.7747], ["O", 0.7628, 0.3796, 0.6382], ["O", 0.8722, 0.9024, 0.4601], ["O", 0.3213, 0.186, 0.7212], ["O", 0.0877, 0.8295, 0.735], ["O", 0.0079, 0.4604, 0.7308], ["O", 0.0146, 0.6482, 0.5305], ["O", 0.5322, 0.9827, 0.8124], ["Si", 0.4548, 0.5472, 0.9618], ["O", 0.2617, 0.328, 0.8318], ["O", 0.9022, 0.7439, 0.7659], ["O", 0.8844, 0.4122, 0.4562], ["O", 0.306, 0.3274, 0.5835], ["O", 0.5488, 0.6125, 0.9844], ["O", 0.5521, 0.8762, 0.6607], ["O", 0.3012, 0.9478, 0.5418], ["Si", 0.5912, 0.6552, 0.7644], ["O", 0.8295, 0.2698, 0.7729], ["O", 0.8932, 0.8384, 0.7], ["O", 0.7165, 0.8943, 0.7829], ["O", 0.8713, 0.0956, 0.747], ["Si", 0.8132, 0.6424, 0.6074], ["Al", 0.8891, 0.8815, 0.9287], ["Si", 0.0007, 0.4567, 0.6137], ["O", 0.7281, 0.5985, 0.8732], ["O", 0.3697, 0.7532, 0.5723], ["Si", 0.3233, 0.3169, 0.7126], ["O", 0.142, 0.9673, 0.9393], ["O", 0.2891, 0.7597, 0.7423], ["O", 0.1749, 0.7586, 0.9417], ["O", 0.9975, 0.6545, 0.7026], ["O", 0.1223, 0.3343, 0.7758], ["Si", 0.0398, 0.0634, 0.9382], ["O", 0.2166, 0.8163, 0.6738], ["O", 0.4398, 0.184, 0.9425], ["O", 0.4326, 0.106, 0.8683]]}, "definitions": "The barrier for holes is the channel's valence edge less the insulator's, and that for electrons is the insulator's conduction edge less the channel's. By our own rule, the glass's valence edge passes over one filled level for every 20 anions, which in oxides usually puts it 0.2 to 0.7 eV under the highest, and with nitrogen can put it further. Its conduction edge passes over up to as many empty levels that are spread over fewer than ten atoms.", "run_times": ["r²SCAN and HSE06 on the channel's crystal in our DFT code (8 atoms): 52 s on 16 vCPUs (AMD EPYC).", "melt, quench and vibrations of the glass with PET-MAD, 6 runs (118 atoms): 2,426 to 2,746 s each on 4 vCPUs (AMD EPYC).", "r²SCAN relaxation of the glass in our DFT code, 6 runs (118 atoms): 82 to 181 s each on 16 vCPUs (AMD EPYC, Intel Xeon).", "levels of the glass in our DFT code, once with HSE06 and twice with dielectric-dependent PBE0, 6 runs (118 atoms): 219 to 574 s each on 16 vCPUs (AMD EPYC, Intel Xeon).", "melt and quench of the insulator on the channel with PET-MAD, 10 runs (274 atoms): 882 to 1,905 s each on 16 vCPUs (AMD EPYC, Intel Xeon).", "r²SCAN relaxation of the stack in our DFT code, 10 runs (274 atoms): 274 to 834 s each on 16 vCPUs (AMD EPYC, Intel Xeon)."]}